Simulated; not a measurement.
{"formula": "BaCu2P2S6", "space_group": "P-1", "property": "effective masses", "method": {"name": "r²SCAN without spin–orbit coupling or phonons, as the bare bands' conductivity masses, averaged over each edge's carriers at 300 K", "program": "The DFT code and BoltzTraP2 26.3.1", "known_error": "In our tests against HSE06 with spin–orbit coupling, r²SCAN's mean masses were 8% off for the electrons of 12 semiconductors and 13% off for the holes of nine, which were mostly too light."}, "notes": ["A carrier's mass is the harmonic mean over directions.", "The distance to the next band is the least at one k-point, among the states within 0.1 eV of the edge.", "Coordinates of k are in the reciprocal axes of the conventional cell.", "The remaining notes are on the crystal's structure and ground state.", "r²SCAN puts Cu's and Ag's filled d levels too high, so such a compound's gap is typically 0.6 to 1.1 eV too narrow, and can close."], "structure": {"cell": {"a": 6.139, "b": 6.161, "c": 8.112, "alpha": 70.87, "beta": 80.43, "gamma": 62.43}, "sites": [["Ba", "1a", 0, 0, 0], ["Cu", "2i", 0.2182, 0.0914, 0.3797], ["P", "2i", 0.4997, 0.5032, 0.3581], ["S", "2i", 0.195, 0.8228, 0.6596], ["S", "2i", 0.1921, 0.4873, 0.3172], ["S", "2i", 0.4969, 0.8434, 0.2115]], "relaxed_in": "r²SCAN", "starting_structure": "a calculated one from the Alexandria database"}, "values": {"electron_mass_mₑ": 0.85, "electron_masses_by_direction_mₑ": {"at 15° from [1−11]": 0.56, "at 16° from [11−1]": 1.1, "at 23° from [1−10]": 1.3}, "electron_density_of_states_mass_mₑ": 1.6, "effective_density_of_conduction_states_at_300_K_per_cm3": 5.3e+19, "conduction_bottom_at": "near k = (0.29, −0.29, 0.13)", "distance_to_the_next_conduction_band_eV": 0.48, "hole_mass_mₑ": 2.1, "hole_masses_by_direction_mₑ": {"at 4° from [1−10]": 1.2, "at 8° from [110]": 3.2, "at 8° from the normal to the ab plane": 4.0}, "hole_density_of_states_mass_mₑ": 2.7, "effective_density_of_valence_states_at_300_K_per_cm3": 1.1e+20, "valence_top_at": "zone-boundary point k = (0.5, 0, 0)", "distance_to_the_next_valence_band_eV": 0.16}, "ground_state": {"method": "r²SCAN", "program": "dft", "energy_above_hull_meV_per_atom": 77, "magnetic_order": "none"}, "run_times": {"this_property": ["r²SCAN single point with band energies, 5 runs (11 atoms, 40 k-points): from 10 s (bands at 123 k-points) to 21 s (bands at 320 k-points) on 16 vCPUs (AMD EPYC), summing to 73 s.", "r²SCAN single point with band energies (11 atoms, 40 k-points, bands at 1 k-point): 13 s on 4 vCPUs (AMD EPYC).", "BoltzTraP2, band interpolation and Boltzmann transport (11 atoms, 4 bands, 647 irreducible k-points): 8 s on 4 vCPUs (AMD EPYC).", "Together these used 21 vCPU-minutes."]}}